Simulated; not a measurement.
{"formula": "MgGa2GeN4", "space_group": "I-42m", "property": "point defect", "of": {"defect": "Ga vacancy"}, "method": {"name": "HSE06 supercell at one k-point, with the atoms held where r²SCAN left them after a search in PBEsol, and corrected for its size", "program": "VASP 6.6.1, with our DFT code for the band gap and the permittivities, and pydefect 0.10.1 for the correction", "known_error": "This sort of defect wasn't checked systematically, but donors' levels deeper than 0.1 eV were 0.3 eV from measured ones on average, and anion vacancies' 0.5 eV; it binds localised holes less deeply than our study in r²SCAN, by up to 2 eV in the widest gaps."}, "notes": ["Charges from +3 to −3 were calculated, in a supercell of 80 atoms whose images lie 9.9 Å apart. There, at one mean-value k-point, away from Γ, VASP relaxed 43 defect structures with PBEsol, and then, with r²SCAN, the best at each charge that the defect held. A relaxation stops, often at its first step in the second functional, once it is predicted to gain under 4 meV more in the first or 8 meV in the second, and that gain is counted. One that runs out of steps may have up to 50 meV left. The size correction (after Kumagai and Oba) uses a static permittivity of 9.1 to 9.7 by axis.", "At a charge of −1 or above, the vacancy's holes can bond the anions around it in many ways. So further starting structures brought those anions together, or moved one towards the empty site. The most promising new structures, if any, were also relaxed in r²SCAN, and count where it finds them clearly lower. A still lower one isn't ruled out.", "The remaining notes are on the crystal's structure and ground state.", "The gap in r²SCAN is typically 20 to 30% too narrow, by our tests."], "caution": "Some of these results are doubtful; see the notes after them.", "values": {"host_band_gap_eV": 3.43, "stable_charges": null, "transition_levels": [{"charges": "+2/+1", "above_valence_band_eV": null, "below_conduction_band_eV": null}, {"charges": "+1/-2", "above_valence_band_eV": null, "below_conduction_band_eV": null}, {"charges": "-2/-3", "above_valence_band_eV": 2.62, "below_conduction_band_eV": 0.81}]}, "structure": {"cell": {"a": 4.574, "c": 8.815}, "sites": [["Mg", "2a", 0, 0, 0], ["Ga", "4d", 0, 0.5, 0.25], ["Ge", "2b", 0, 0, 0.5], ["N", "8i", 0.2319, 0.2319, 0.3742]], "relaxed_in": "r²SCAN", "starting_structure": "a calculated one from the Alexandria database"}, "ground_state": {"method": "r²SCAN", "program": "our DFT code", "energy_above_hull_meV_per_atom": 24, "magnetic_order": "none"}, "notes_on_the_results": {"notes": ["VASP then ran HSE06 on five of the defect's structures and on the perfect cell, with the atoms held. Those are the states that were stable in r²SCAN or might become so, and the hybrid hasn't tested any other charge. The valence-band top is the perfect cell's highest level, moved by r²SCAN's step from its k-point to the true top, and the gap of 3.4 eV is HSE06's by our DFT code.", "As the Fermi level rises through the gap, the defect's charge seems to go from +2 to +1, then −2, then −3. (+2/+1) isn't settled, and came out 1.13 eV above the valence-band top and 2.30 eV below the conduction-band bottom. (+1/−2) isn't settled: at a charge of −1, a further hole may well be held like the one before it, but this method can't show by how much. The charge of +1 may not be stable at all, since the state at a charge of −1 may lie lower. (−2/−3) lies 2.62 eV above the valence-band top and 0.81 eV below the conduction-band bottom.", "Counting from the valence-band top, the study from r²SCAN's energies, in the same gap, has (+2/+1) at 1.09 eV; (+1/−2) unsettled at 1.46 eV; (−2/−3) at 2.76 eV. That study's energy at a charge of −2 isn't plain r²SCAN's, whose self-interaction tends to spread a carrier. The trapped hole's energy is taken from its orbital, as calculated in the same structure without that carrier. Not all of that study's levels are settled.", "At a charge of −3, its 4 nearest N (at first 1.96 Å away) move about 0.15 Å outwards. At a charge of −2, with one unpaired electron and 75% of the atoms' spin on one N, its 4 nearest N (at first 1.96 Å away) move about 0.2 Å outwards. At a charge of +1, one N atom nearby moves 2.2 Å, into the empty site, and then has 3 N at 1.51 to 1.58 Å. At a charge of +2, with one unpaired electron and 50% of the atoms' spin on one N, one N atom nearby moves 2.4 Å, into the empty site, and then has 3 N at 1.42 to 1.46 Å.", "With self-interaction taken out, the study in r²SCAN traps a hole 2.76 eV from the valence-band top, at a charge of −2. Methods can differ by half an eV or more on such a carrier, even on one structure.", "These further numbers aren't settled. By HSE06's own states, at +2, +1, −2 and −3, (+1/−2) lies 1.60 eV above the valence-band top.", "At a charge of +1 and +2 it has in effect become N on Ga's site beside a vacancy of N. No barrier to that change was calculated, so a plain vacancy may persist, with other levels. Only the nearest neighbours are listed, so longer bonds may be left out.", "The study in r²SCAN has these doubts, which the hybrid hasn't tested. With the Fermi level at the conduction-band bottom, Mg on Ga's site and a distant vacancy of Mg together cost 1.7 eV less, so there this vacancy may turn into such a pair.", "HSE06 often makes so wide a gap too narrow, by a few tenths of an eV or, in the widest, by over 2 eV, so levels may lie further from one edge or both than is given, and one just inside the true gap may be missed."]}, "run_times": {"this_property": ["Our DFT code, r²SCAN single point (8 atoms, 5×5×5 k-mesh): 6 s on 4 vCPUs (AMD EPYC).", "Our DFT code, HSE06 single point with band energies (8 atoms, 5×5×5 k-mesh, bands at 1 k-point): 22 s on 16 vCPUs (AMD EPYC).", "Our DFT code, r²SCAN single point with band energies (8 atoms, 245 k-points, bands at 4 k-points): 7 s on 4 vCPUs (AMD EPYC).", "Our DFT code, r²SCAN DFPT Γ-point phonons, permittivity and Born charges with their ground state (8 atoms, 147 k-points, further k-points of its own for the field's response): 18 s on 16 vCPUs (AMD EPYC).", "pydefect, finite-size charge corrections, 55 runs: 2 to 8 s each on 4 vCPUs (AMD EPYC), summing to 2.5 min.", "Its runs, timed or not, include those on the perfect crystal, and the semilocal search for the defect's structures."]}}